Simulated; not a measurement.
{"title": "On bare β-Ga₂O₃(010), one Ga atom takes 3 Cl and then 1 THF", "sort": "ligand addition", "process": "A model of a step in thermal atomic layer etching. Materials and reagents are varied systematically, so this pair needn't be a known or workable etch.", "surface": "bare β-Ga₂O₃(010). The reacting atom is one of the top Ga atoms, chosen for its low coordination. It starts with 3 O as neighbours.", "notation": "Each energy is that of its equation's right side less the left, so it's negative where energy is released. What isn't in square brackets is a gas. THF is tetrahydrofuran.", "series": [{"series": "On oxides, a metal atom takes 3 Cl and then 1 THF", "what_changes": "the surface", "here": "bare β-Ga₂O₃(010)"}, {"series": "On bare β-Ga₂O₃(010), one Ga atom takes 3 Cl and then 1 of a neutral base", "what_changes": "the ligand", "here": "THF"}, {"series": "On bare β-Ga₂O₃(010), one Ga atom takes 3 Cl and then one THF after another", "what_changes": "their number", "here": 1}], "method": {"slab": "The slab was cut from the bulk crystal, with 6 planes, of which the lowest 2 are held. Its back is bare and relaxed. For this record DFT relaxed all but the 40 held atoms of the slab's 120 (Ga₄₈O₇₂), in a periodic cell of 11.59 by 12.21 Å at 104° (1.37 nm²) that is 27.5 Å high.", "dft": "Plane-wave PAW DFT in our DFT code, with a cutoff of 570 eV (around which the plane waves fade out), the Γ point alone, Gaussian smearing of 0.02 eV and a dipole correction. Each gas is one molecule in a box, at the same cutoff. Structures were converged on r²SCAN+rVV10's own forces, to 0.03 eV/Å unless a doubt says otherwise, by our optimiser, in which a learned potential only chooses the next point. Each energy is then a single point with a search for lower electronic states, magnetic ones included. The values in HSE06-D3(BJ), rev-vdW-DF2, RPBE and ωB97M-V are such single points on r²SCAN+rVV10's structures, and not those methods' own minima or saddles. RPBE has no dispersion term, so can put a state that dispersion binds, as it does a large adsorbed molecule, far too high.", "search": "Each changed surface was searched with the potential PET-MAD-S 1.6, learned from r²SCAN without spin, with D3(BJ) added, in 576 to 960 relaxations from random starts, short hot dynamics, ligands placed anew, hops of anions and hops of protons. Only forms in which every ligand is whole and bonded to the reacting atom, and no other metal atom has moved by over 1.6 Å, were counted. Those counts include a deeper search, from new starts and with more moves of anions, for the surface with 3 Cl on its Ga atom and 3 H on its O atoms, the surface with 3 Cl and 1 THF on its Ga atom and 3 H on its O atoms and the surface without its Ga atom and with 3 H in its place. Some of its starts had the Cl and OH where other ligands' searches had put them. The vacancy was also searched without the limit on moves, which gained 0.1 eV at most. Molecules' shapes and spins were searched with the learned potential OrbMol-v2. DFT relaxed the lowest one or few of each, and its own lowest is given. A lower form may exist.", "crystal": "The bulk crystal is Ga₂O₃ in the space group C2/m, relaxed in r²SCAN+rVV10, with a 7×7×4 mesh of k-points."}, "known_errors": ["This sort of step hasn't been checked against measurements on surfaces.", "A search with twice the effort and another seed led DFT to a form of one of the changed surfaces over 0.1 eV lower in 11 of 46 repeated cases (by up to 1.33 eV). Those repeats were made without any deeper search. On halides, slabs with 1.5 to 2.1 times the atoms changed 12 cases' energies by 0.076 eV on average (2.1% of their mean size), and by at most 0.22. VASP, on the same structures and where it found the same total moments, changed 26 cases' energies by 0.035 eV on average (1.3% of their mean size), and by at most 0.18. A finer k-mesh changed 24 cases' energies by 0.007 eV on average (0.2% of their mean size), and by at most 0.08.", "With two or more ligands on the atom, one search alone can miss a far lower form. ", "Molecules and crystals passed our check of the changes between like cases, against measured or tabulated enthalpies, which include the vibrations that these energies lack. r²SCAN+rVV10's mean errors, with their shares of the enthalpies' mean size, were 0.17 eV (5%) for 19 sublimations of halides, 0.10 eV (9%) for 13 gaseous dimers and adducts, 0.31 eV (33%) for 9 gas reactions that each exchange two to four F for Cl (half of it from InF₃ alone) and 0.33 eV (35%) for 4 reactions that form gaseous acetylacetonates. In the first two groups its values mostly lie above the enthalpies. On r²SCAN+rVV10's structures the four shares were 4, 8, 50 and 52% in HSE06-D3(BJ); 11, 10, 39 and 46% in rev-vdW-DF2; 43, 42, 41 and 53% in RPBE; 4, 5, 35 and 24% in ωB97M-V.", "Energies are electronic ones, extrapolated to no smearing, with no zero-point, thermal or entropy terms and no spin–orbit coupling. They hold for this slab and coverage, and the slab's size wasn't varied for this case.", "These are differences between minima. No barrier was calculated, nor any decomposition of the ligands, and each gas is the one written molecule, though some would condense or form larger ones."], "values": [{"quantity": "energy to take up the last ligand", "definition": "[the surface with 3 Cl on its Ga atom and 3 H on its O atoms] + THF → [the surface with 3 Cl and 1 THF on its Ga atom and 3 H on its O atoms]", "eV": {"r²SCAN+rVV10": -0.59, "HSE06-D3(BJ)": -0.47, "rev-vdW-DF2": -0.48, "RPBE": 0.31, "ωB97M-V": -0.64}, "agreement": "The 4 methods with dispersion agree on the sign, and span 0.17 eV, or 29% of r²SCAN+rVV10's value. RPBE, without dispersion, has the opposite sign to r²SCAN+rVV10."}, {"quantity": "energy for the atom to leave with its ligands", "definition": "[the surface with 3 Cl and 1 THF on its Ga atom and 3 H on its O atoms] → [the surface without its Ga atom and with 3 H in its place] + GaCl₃(THF)", "eV": {"r²SCAN+rVV10": 3.1, "HSE06-D3(BJ)": 3.09, "rev-vdW-DF2": 2.54, "RPBE": 0.76, "ωB97M-V": 3.06}, "agreement": "The 4 methods with dispersion agree on the sign, and span 0.56 eV, or 18% of r²SCAN+rVV10's value. RPBE, without dispersion, has the same sign as r²SCAN+rVV10."}, {"quantity": "energy of the whole removal from this site", "definition": "[the starting surface] + 3 HCl + THF → [the surface without its Ga atom and with 3 H in its place] + GaCl₃(THF)", "eV": {"r²SCAN+rVV10": -5.22, "HSE06-D3(BJ)": -5.17, "rev-vdW-DF2": -4.81, "RPBE": -4.59, "ωB97M-V": -5.16}, "agreement": "The 4 methods with dispersion agree on the sign, and span 0.41 eV, or 8% of r²SCAN+rVV10's value. RPBE, without dispersion, has the same sign as r²SCAN+rVV10."}, {"quantity": "energy of the whole removal from the bulk crystal", "definition": "[one Ga atom's share of the bulk crystal] + 3 HCl + THF → GaCl₃(THF) + 1.5 H₂O", "eV": {"r²SCAN+rVV10": -1.24, "HSE06-D3(BJ)": -1.29, "rev-vdW-DF2": -1.29, "RPBE": -1.67, "ωB97M-V": -1.23}, "agreement": "The 4 methods with dispersion agree on the sign, and span 0.06 eV, or 5% of r²SCAN+rVV10's value. RPBE, without dispersion, has the same sign as r²SCAN+rVV10."}], "notes": ["In the search for the surface with 3 Cl on its Ga atom and 3 H on its O atoms, the learned potential met a form 0.38 eV below its own lowest, in which a ligand was no longer bonded to the reacting atom, and which DFT didn't calculate. That form was passed over, so the state may be metastable.", "With 3 Cl, 1 of the surface's own O has changed site. That state's energy includes this, on which the methods can differ much.", "With 3 Cl, the Ga atom has moved 3.7 Å from its site, and is already partly removed.", "In the search for the surface with 3 Cl and 1 THF on its Ga atom and 3 H on its O atoms, the learned potential met a form 1.04 eV below its own lowest, in which a ligand was no longer bonded to the reacting atom, and which DFT didn't calculate. That form was passed over, so the state may be metastable.", "With 3 Cl and 1 THF, 2 of the surface's own O have changed site. That state's energy includes this, on which the methods can differ much.", "With 3 Cl and 1 THF, the Ga atom has moved 4.3 Å from its site, and is already partly removed.", "With 3 Cl and 1 THF, a ligand is mainly bonded to a neighbouring Ga atom.", "Around the vacancy, 1 of the surface's own O has changed site. That state's energy includes this, on which the methods can differ much."], "states": {"about": "All of these are r²SCAN+rVV10's, unless a key names another method. An atom's number is its place in the cell, and a bonded neighbour is any atom within about 1.3 times the sum of the covalent radii. A slab's gap and edges are those of the whole thin slab at its k-points, surface states and underside included, so they aren't the material's own. Where a molecule has no bound empty level, its LUMO is a state of its box. The dipole is the whole cell's, and is positive where its positive end is on top. Numbers differ from state to state. Positions are those of the reacting atom, its ligands and their bonded neighbours, or of the atoms around a vacancy, with the vacuum along +z.", "each": [{"state": "the starting surface", "formula": "Ga₄₈O₇₂", "bonded_neighbours_Å": {"Ga104": "O111 1.73, O116 1.79, O98 1.83"}, "bonds_that_tie_it_to_the_surface_Å": {"Ga104": [1.73, 1.79, 1.83]}, "bader_charges_e": {"Ga104": 1.85}, "gap_eV": {"r²SCAN+rVV10": 1.92, "HSE06-D3(BJ)": 3.11}, "band_edges_from_the_vacuum_eV": {"r²SCAN+rVV10": {"highest_filled": -6.41, "lowest_empty": -4.48}, "HSE06-D3(BJ)": {"highest_filled": -7.19, "lowest_empty": -4.08}}, "dipole_e_Å": 0.0, "positions_Å": "O98 4.44 11.78 12.22; Ga104 4.29 10.41 13.43; O111 2.68 9.92 13.80; O116 5.84 9.57 13.76"}, {"state": "the surface with 3 Cl on its Ga atom and 3 H on its O atoms", "formula": "Ga₄₈H₃O₇₂Cl₃", "other_starts_relaxed_by_dft_lie_higher_by_eV": [0.0, 0.07, 1.61, 1.69, 1.82, 1.85], "bonded_neighbours_Å": {"Ga104": "O112 1.86, O116 1.97, Cl126 2.23, Cl125 2.30, Cl123 2.35", "H121": "O111 0.97", "H122": "O98 0.97", "H124": "O118 1.02"}, "bonds_that_tie_it_to_the_surface_Å": {"Ga104": [1.86, 1.97]}, "ligands'_bonds_to_metal_atoms_Å": ["Cl: Cl123–Ga103 2.58, Cl123–Ga104 2.35", "Cl: Cl125–Ga102 2.33, Cl125–Ga104 2.30", "Cl: Cl126–Ga104 2.23, Cl126–Ga108 2.65"], "rise_from_its_starting_place_Å": 1.65, "bader_charges_e": {"Ga104": 1.8, "Cl123": -0.63, "Cl125": -0.58, "Cl126": -0.59, "sum over the ligands": -1.79}, "gap_eV": {"r²SCAN+rVV10": 2.03, "HSE06-D3(BJ)": 3.22}, "dipole_e_Å": -0.04}, {"state": "the surface with 3 Cl and 1 THF on its Ga atom and 3 H on its O atoms", "formula": "Ga₄₈C₄H₁₁O₇₃Cl₃", "other_starts_relaxed_by_dft_lie_higher_by_eV": [0.01, 0.05, 0.19, 0.28, 0.46, 1.08, 1.13, 1.13], "bonded_neighbours_Å": {"Ga104": "O116 1.82, O112 1.89, O126 2.07, Cl122 2.35, Cl124 2.42", "H121": "O111 0.97", "H123": "O118 1.04", "H125": "O98 0.99"}, "bonds_that_tie_it_to_the_surface_Å": {"Ga104": [1.82, 1.89]}, "ligands'_bonds_to_metal_atoms_Å": ["Cl: Cl122–Ga104 2.35, Cl122–Ga107 2.51", "Cl: Cl124–Ga103 2.40, Cl124–Ga104 2.42", "THF: O126–Ga104 2.07", "Cl: Cl139–Ga102 2.20, Cl139–Ga104 2.86"], "rise_from_its_starting_place_Å": 1.89, "bader_charges_e": {"Ga104": 1.9, "Cl122": -0.63, "Cl124": -0.62, "O126": -1.1, "Cl139": -0.63, "sum over the ligands": -1.79}, "gap_eV": {"r²SCAN+rVV10": 2.04, "HSE06-D3(BJ)": 3.23}, "band_edges_from_the_vacuum_eV": {"r²SCAN+rVV10": {"highest_filled": -5.61, "lowest_empty": -3.57}, "HSE06-D3(BJ)": {"highest_filled": -6.44, "lowest_empty": -3.21}}, "dipole_e_Å": 0.61, "positions_Å": "O98 4.42 11.80 12.24; Ga102 7.10 12.92 13.81; Ga103 10.39 10.89 13.98; Ga104 8.03 9.31 15.33; Ga107 11.41 7.77 13.52; O111 11.88 11.91 14.85; O112 8.67 10.02 13.69; O116 6.41 8.57 14.95; O118 6.00 5.81 13.75; H121 11.48 12.48 15.52; Cl122 9.82 7.79 15.45; H123 7.02 5.72 13.93; Cl124 9.50 11.03 16.20; H125 5.38 11.72 12.45; O126 7.69 8.90 17.32; C127 7.16 7.56 17.59; C128 5.68 7.75 17.92; C129 5.50 9.27 18.03; C130 6.92 9.79 18.17; H131 7.74 7.17 18.43; H132 7.36 6.96 16.71; H133 5.05 7.34 17.13; H134 5.43 7.24 18.85; H135 5.05 9.67 17.12; H136 4.88 9.56 18.88; H137 7.31 9.68 19.18; H138 7.08 10.80 17.82; Cl139 6.32 11.61 15.39"}, {"state": "THF", "formula": "C₄H₈O", "bader_charges_e": {"O1": -1.09}}, {"state": "the surface without its Ga atom and with 3 H in its place", "formula": "Ga₄₇H₃O₇₂", "other_starts_relaxed_by_dft_lie_higher_by_eV": [0.09, 0.23], "bonded_neighbours_Å": {"H120": "O98 0.98", "H121": "O110 0.97", "H122": "O115 0.97", "O98": "H120 0.98, Ga64 1.88, Ga88 1.96", "O115": "H122 0.97, Ga107 1.87, Ga86 2.17", "Ga85": "O99 1.89, O71 1.91, O93 1.95, O75 1.95, O114 1.97", "Ga88": "O109 1.82, O70 1.94, O98 1.96, O96 1.98, O113 2.21", "Ga86": "O111 1.84, O72 1.92, O94 2.00, O100 2.02, O115 2.17", "Ga101": "O109 1.77, O112 1.84, O99 1.89, O110 1.98", "O110": "H121 0.97, Ga103 1.92, Ga101 1.98", "Ga103": "O111 1.78, O97 1.87, O114 1.88, O110 1.92"}, "gap_eV": {"r²SCAN+rVV10": 1.98, "HSE06-D3(BJ)": 3.16}, "dipole_e_Å": 0.21, "positions_Å": "Ga85 4.27 -1.89 12.07; Ga86 -1.05 -1.86 12.46; Ga88 6.83 1.89 12.49; O98 7.34 0.01 12.24; Ga101 4.10 1.10 13.76; Ga103 1.73 -1.05 13.75; O110 2.80 0.09 14.86; O115 -2.55 -2.35 13.94; H120 8.28 -0.10 12.50; H121 2.26 0.84 15.15; H122 -1.97 -2.25 14.71"}, {"state": "GaCl₃(THF)", "formula": "GaC₄H₈OCl₃", "other_starts_relaxed_by_dft_lie_higher_by_eV": [0.06], "bonded_neighbours_Å": {"Ga1": "O5 1.99, Cl2 2.14, Cl4 2.14, Cl3 2.15"}, "bader_charges_e": {"Ga1": 1.71, "Cl2": -0.6, "Cl3": -0.61, "Cl4": -0.6, "O5": -1.1}, "homo_lumo_gap_eV": {"r²SCAN+rVV10": 6.19, "HSE06-D3(BJ)": 7.05}, "positions_Å": "Ga1 10.40 7.52 7.88; Cl2 11.58 8.52 6.41; Cl3 8.85 6.24 7.11; Cl4 11.35 6.87 9.67; O5 9.27 9.02 8.55; C6 8.45 8.76 9.75; C7 7.28 9.71 9.61; C8 7.06 9.73 8.10; C9 8.47 9.77 7.56; H10 8.14 7.71 9.72; H11 9.09 8.93 10.61; H12 7.55 10.70 9.97; H13 6.41 9.36 10.16; H14 6.47 10.58 7.76; H15 6.56 8.81 7.77; H16 8.61 9.28 6.60; H17 8.89 10.77 7.53"}, {"state": "HCl", "formula": "HCl", "bonded_neighbours_Å": {"H1": "Cl2 1.28"}, "bader_charges_e": {"H1": 0.29, "Cl2": -0.29}}, {"state": "H₂O", "formula": "H₂O", "bonded_neighbours_Å": {"H1": "O2 0.96"}, "bader_charges_e": {"H1": 0.57, "O2": -1.14}}]}, "run_times": ["r²SCAN+rVV10 relaxation in our DFT code, with the learned potential PET-MAD choosing the steps, 24 runs (120 to 139 atoms): 52 to 169 s each on 16 vCPUs (AMD EPYC, Intel Xeon).", "r²SCAN+rVV10 single point in our DFT code, with a search for lower electronic states, 24 runs (120 to 139 atoms): 66 to 282 s each on 16 vCPUs (AMD EPYC, Intel Xeon, Intel Xeon Platinum 8259CL).", "search for low forms with the learned potential PET-MAD and D3(BJ), 23 runs (122 to 150 atoms): 727 to 4,865 s each on 16 vCPUs (AMD EPYC, Intel Xeon).", "search for low forms with the learned potential PET-MAD and D3(BJ) (120 atoms): 2,287 s on 32 vCPUs (AMD EPYC).", "rev-vdW-DF2 single point in our DFT code, with a search for lower electronic states, 5 runs (120 to 139 atoms): 42 to 74 s each on 16 vCPUs (AMD EPYC, Intel Xeon).", "RPBE single point in our DFT code, with a search for lower electronic states, 5 runs (120 to 139 atoms): 30 to 53 s each on 16 vCPUs (AMD EPYC, Intel Xeon).", "HSE06-D3(BJ) single point in our DFT code, with a search for lower electronic states, 2 runs (120 to 122 atoms): 12 to 14 s each on one H200.", "ωB97M-V single point in our DFT code, with a search for lower electronic states, 2 runs (120 to 122 atoms): 27 to 41 s each on one H200.", "HSE06-D3(BJ) single point in our DFT code, with a search for lower electronic states (126 atoms): 613 s on 16 vCPUs (Intel Xeon).", "ωB97M-V single point in our DFT code, with a search for lower electronic states (126 atoms): 1,811 s on 16 vCPUs (Intel Xeon).", "HSE06-D3(BJ) single point in our DFT code, with a search for lower electronic states, 2 runs (122 to 139 atoms): 19 to 21 s each on one H100.", "ωB97M-V single point in our DFT code, with a search for lower electronic states, 2 runs (122 to 139 atoms): 35 to 40 s each on one H100.", "search for a molecule's low forms with the learned potential OrbMol-v2, 4 runs (2 to 17 atoms): 8 to 40 s each on 8 vCPUs (AMD EPYC).", "r²SCAN+rVV10 relaxation of a molecule in our DFT code, with the learned potential OrbMol-v2 choosing the steps, 5 runs (2 to 17 atoms): 13 to 49 s each on 16 vCPUs (AMD EPYC).", "r²SCAN+rVV10 single point of a molecule in our DFT code, with a search for lower electronic states, 3 runs (2 to 13 atoms): 32 to 41 s each on 8 vCPUs (AMD EPYC).", "rev-vdW-DF2 single point of a molecule in our DFT code, with a search for lower electronic states, 3 runs (2 to 13 atoms): 18 to 26 s each on 8 vCPUs (AMD EPYC).", "RPBE single point of a molecule in our DFT code, with a search for lower electronic states, 3 runs (2 to 13 atoms): 9 to 13 s each on 8 vCPUs (AMD EPYC).", "HSE06-D3(BJ) single point of a molecule in our DFT code, with a search for lower electronic states, 3 runs (2 to 13 atoms): 17 to 38 s each on 8 vCPUs (AMD EPYC).", "a run of our DFT code that needed more memory (13 atoms): 41 s on 8 vCPUs (AMD EPYC).", "ωB97M-V single point of a molecule in our DFT code, with a search for lower electronic states (13 atoms): 18 s on one H200.", "r²SCAN+rVV10 single point of a molecule in our DFT code, with a search for lower electronic states, 2 runs (17 atoms): 61 to 97 s each on 16 vCPUs (Intel Xeon, Intel Xeon 6975P-C).", "rev-vdW-DF2 single point of a molecule in our DFT code, with a search for lower electronic states (17 atoms): 33 s on 16 vCPUs (Intel Xeon).", "RPBE single point of a molecule in our DFT code, with a search for lower electronic states (17 atoms): 37 s on 16 vCPUs (Intel Xeon).", "HSE06-D3(BJ) single point of a molecule in our DFT code, with a search for lower electronic states (17 atoms): 11 s on one H100.", "ωB97M-V single point of a molecule in our DFT code, with a search for lower electronic states (17 atoms): 27 s on one H100.", "ωB97M-V single point of a molecule in our DFT code, with a search for lower electronic states, 2 runs (2 to 3 atoms): 60 to 66 s each on 8 vCPUs (AMD EPYC).", "r²SCAN+rVV10 single point of the bulk crystal in our DFT code, with a search for lower electronic states (10 atoms): 12 s on 16 vCPUs (AMD EPYC).", "rev-vdW-DF2 single point of the bulk crystal in our DFT code, with a search for lower electronic states (10 atoms): 10 s on 16 vCPUs (AMD EPYC).", "RPBE single point of the bulk crystal in our DFT code, with a search for lower electronic states (10 atoms): 10 s on 16 vCPUs (AMD EPYC).", "HSE06-D3(BJ) single point of the bulk crystal in our DFT code, with a search for lower electronic states (10 atoms): 19 s on one H100.", "ωB97M-V single point of the bulk crystal in our DFT code, with a search for lower electronic states (10 atoms): 25 s on one H100."]}